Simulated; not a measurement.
{"formula": "Ba2TiOF6", "space_group": "Cc", "property": "point defect", "of": {"defect": "Cl on O's site"}, "method": {"name": "r²SCAN supercell at one k-point, searched from several starting structures in PBEsol, corrected for its size, and set against HSE06's band edges", "program": "VASP 6.6.1, with our DFT code for the band edges and the permittivity, and pydefect 0.10.1 for the correction", "known_error": "Twenty donors' levels were 0.15 eV from measured ones on average, but the seven deeper than 0.1 eV were 0.4 off and the worst 1.4; formation energies were 0.5 eV off for Schottky and Frenkel pairs, nearly all in halides, and a like calculation of neutral oxygen vacancies was 0.8 eV off."}, "notes": ["Charges from +1 to −1 were calculated, in a supercell of 80 atoms whose images lie 11.4 Å apart. There, at one mean-value k-point, away from Γ, VASP relaxed ten defect structures with PBEsol, and then, with r²SCAN, the best at each charge that the defect held. A relaxation stops, often at its first step in the second functional, once it is predicted to gain under 4 meV more in the first or 8 meV in the second, and that gain is counted. One that runs out of steps may have up to 50 meV left. The size correction (after Kumagai and Oba) uses a static permittivity of 10.6 to 13.0 by axis.", "Only the nearest neighbours are listed, so longer bonds may be left out.", "The remaining notes are on the crystal's structure and ground state.", "In a wide-gap oxide of Ti, V, Nb, Ta, Mo or W, the gap in r²SCAN is typically 0 to 15% below the measured edge of absorption, by our tests."], "caution": "Some of these results are doubtful; see the notes after them.", "values": {"stable_charges": null, "transition_levels": null, "formation_energy_with_fermi_level_at_valence_band_top_eV": null, "formation_energy_with_fermi_level_in_mid_gap_eV": null}, "structure": {"cell": {"a": 11.411, "b": 9.306, "c": 7.224, "beta": 126.73}, "sites": [["Ba", "4a", 0, 0.1203, 0], ["Ba", "4a", 0.2027, 0.3265, 0.655], ["Ti", "4a", 0.3767, 0.0063, 0.569], ["O", "4a", 0.3723, 0.0632, 0.7934], ["F", "4a", 0.0018, 0.1456, 0.3719], ["F", "4a", 0.0584, 0.4053, 0.1771], ["F", "4a", 0.1872, 0.0863, 0.8903], ["F", "4a", 0.2814, 0.1823, 0.3906], ["F", "4a", 0.3165, 0.4585, 0.0477], ["F", "4a", 0.4769, 0.1687, 0.209]], "relaxed_in": "r²SCAN", "starting_structure": "a measured one from the Crystallography Open Database"}, "ground_state": {"method": "r²SCAN", "program": "our DFT code", "energy_above_hull_meV_per_atom": 7, "magnetic_order": "none"}, "notes_on_the_results": {"notes": ["The band edges are HSE06's, by our DFT code, 5.9 eV apart. Aligned by the mean electrostatic potential, HSE06's valence-band top lies 0.86 eV below r²SCAN's, and its conduction-band bottom 0.58 eV above r²SCAN's, whose gap is 4.42 eV with the supercell's settings. Unless it is said below, a deep level stays put while those edges move, so its depth changes by that edge's shift.", "The defect's levels aren't settled, since at a charge of −1 a run didn't finish or didn't settle.", "The study goes on without counting those runs of the defect, so none of the numbers below is settled. That leaves no calculated state at a charge of −1, though one there may be stable. It may lie far lower, so any formation energy below may be far too high, and any charge beyond those that were calculated is a guess. As the Fermi level rises through the gap, the defect's charge goes from +1 to 0. (+1/0) lies 4.11 eV above the valence-band top and 1.75 eV below the conduction-band bottom: its electron traps itself on a single Ti (one with 1 Cl, 4 F and 1 O neighbours). That comes from the closed shell's own orbital, counted from the band edge, which avoids the self-interaction that spreads such a carrier. This level moves with that edge, so HSE06's shift is no part of its depth.", "At a charge of +1, it has 2 Ti at 2.38 to 2.43 Å, 5 F at 2.76 to 2.90 Å and 2 Ba at 2.97 to 3.19 Å, where O had 2 Ti at 1.73 to 2.07 Å, 5 F at 2.60 to 2.97 Å and 2 Ba at 2.90 to 3.21 Å, and lies 0.4 Å off the site. At a charge of 0 the defect has the trapped electron. 80% of its orbital is on one Ti, with 8% on another Ti nearby. The first Ti's bond to O, of 1.75 Å, lengthens by 0.13 Å, its 4 bonds to F, of 1.88 to 1.93 Å, lengthen by between 0.02 and 0.08 Å, and its bond to Cl, of 2.38 Å, hardly changes.", "Formation energy, not settled: −0.18 eV with the Fermi level in mid-gap (−3.11 eV at the valence-band top and 1.00 eV at the conduction-band bottom), under the conditions of growth that favour the defect most, with chemical potentials, counted from the elements at 0 K, of −2.71 eV for Cl and −4.30 eV for O, in equilibrium with solid BaF₂ from the Materials Project, solid BaTiOF₄ from the Materials Project, solid BaClF from the Materials Project and solid BaTiF₅ from our own calculations. Where the energy is below zero, the defect would form until it had moved the Fermi level. These energies put the crystal 7 meV per atom above its competing phases of other formulas, which is within the functional's error, so it is taken as level with them, which narrows the chemical potentials' range or fixes them.", "At a charge of 0 the defect can capture a hole from the valence-band top, which frees 4.11 eV. Its luminescence isn't settled, since its levels aren't, so these numbers are only for information. The atoms then move, by 2.7 amu^½ Å in mass-weighted distance, and give 1.21 eV to phonons, so the emission peaks at 2.90 eV. Of that relaxation, 0.49 eV is the correction for the cell's size, mostly for the ions' polarisation beyond it. The motion and its forces are only those within the cell. By the forces that set off that motion, the phonons' mean energy is 70 meV, and so the Huang–Rhys factor is 17. That makes the band 0.69 eV wide at half its height in the cold, and 0.73 eV at 300 K. The two states' parabolas cross 1.7 eV up, which is the classical barrier to capture without light. Any error in HSE06's gap passes into these energies.", "At a charge of −1 at least one starting structure didn't settle, or rearranged the whole cell, and is left out. At a charge of −1 the extra electrons spread widely from each of the search's usual starting structures that settled in PBEsol, whose conduction band lies too low. A DX centre isn't ruled out."]}, "run_times": {"this_property": ["Our DFT code, r²SCAN single point (20 atoms, 32 k-points): 17 s on 4 vCPUs (AMD EPYC).", "Our DFT code, HSE06 single point with band energies (20 atoms, 18 k-points, bands at 2 k-points): 73 s on 16 vCPUs (AMD EPYC).", "Our DFT code, r²SCAN single point with band energies (20 atoms, 60 k-points, bands at 4 k-points): 47 s on 4 vCPUs (AMD EPYC).", "Our DFT code, r²SCAN DFPT Γ-point phonons, permittivity and Born charges with their ground state (20 atoms, 32 k-points, further k-points of its own for the field's response): 53 s on 16 vCPUs (AMD EPYC).", "pydefect, finite-size charge corrections, 8 runs: 2 to 4 s each on 4 vCPUs (AMD EPYC), summing to 18 s.", "Its runs, timed or not, include those on the perfect crystal, and any on an element, but not those behind its hull of competing phases."]}}